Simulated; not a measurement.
{"formula": "In11Sn", "space_group": "P6/mmm", "property": "relaxed structure and formation energy", "method": {"name": "r²SCAN", "program": "dft", "known_error": "On alloys and other crystals with few anions or none in our tests, it missed measured formation enthalpies by 0.05 eV per atom and volumes by 1.5% on average. Its competing phases and elements may have used any of our builds. Put on one zero, their energies agreed within 0.13 meV per atom in nine of ten, but about one magnetic run in fifty ended in another state."}, "notes": ["A learned potential took the relaxation's first steps, and DFT finished it. No distortion of lower symmetry was looked for, except any that an order of spins or orbitals brings, so the crystal may be unstable against one.", "The hull is built from a list of measured and predicted phases of these elements, in the same method. Most of those were relaxed by a learned potential and then loosely by DFT, which in a few left the potential's cell as it was.", "The states at the Fermi level are averaged over about 0.1 eV.", "A label such as In1 counts that element's sites, in the structure's order.", "The formation energy is relative to tetragonal In and grey Sn.", "Our list of phases has no other structure of this formula, so none was compared.", "r²SCAN puts grey tin, the reference for Sn, about 0.1 eV per atom too far below white tin, the metal (against the real difference in Mehl et al., arXiv:2010.07168). So a metal's formation energy can be about 0.1 eV too high for each Sn atom, as our fit to measured intermetallics also finds, with a wide scatter. That changes its energy above the hull only where elemental Sn is a competing phase."], "structure": {"cell": {"a": 10.735, "c": 3.2}, "sites": [["In", "2c", "1/3", "2/3", 0], ["In", "3f", 0.5, 0, 0], ["In", "6m", 0.1695, 0.339, 0.5], ["Sn", "1a", 0, 0, 0]], "relaxed_in": "r²SCAN", "before_relaxation": {"source": "a calculated one from the Alexandria database", "space_group": "P6/mmm", "cell": {"a": 10.857, "c": 3.219}, "sites": [["In", "2c", "1/3", "2/3", 0], ["In", "3f", 0.5, 0, 0], ["In", "6m", 0.1698, 0.3396, 0.5], ["Sn", "1a", 0, 0, 0]]}}, "values": {"formation_energy_eV_per_atom": 0.035, "energy_above_hull_meV_per_atom": 53, "cohesive_energy_eV_per_atom": 2.44, "band_gap_eV": 0.0, "states_at_fermi_level_per_eV_per_atom": 0.46, "unenhanced_sommerfeld_coefficient_mJ_per_K2_per_mol_of_atoms": 1.09, "density_g_per_cm3": 7.18, "volume_Å3_per_atom": 26.62, "magnetic_order": "none", "formation_energy_with_spin_orbit_eV_per_atom": 0.036, "band_gap_with_spin_orbit_eV": 0.0, "states_at_fermi_level_with_spin_orbit_per_eV_per_atom": 0.46, "dimensions_of_bonding": 3, "is_polar": false, "nearest_neighbours_Å": {"In–In": 3.1, "Sn–Sn": 3.2}, "neighbours": {"In1": "11 In (3 at 3.10, 2 at 3.20 and 6 at 3.44 Å)", "In2": "12 In (2 at 3.10, 2 at 3.20 and 8 at 3.46 Å) [cuboctahedron]", "In3": "10 In at 3.15 to 3.46 Å and 2 Sn at 3.53 Å [anticuboctahedron]", "Sn": "2 Sn at 3.20 Å (180° apart) and 12 In at 3.53 Å"}, "lowest_mixture_of_other_formulas": [{"formula": "In", "space_group": "Cmce", "share_of_atoms": 0.917, "formation_energy_eV_per_atom": -0.019, "lies_below_the_elements_reference": true, "structure_is_by_analogy": true}, {"formula": "Sn", "share_of_atoms": 0.083}], "energy_above_that_mixture_meV_per_atom": 53}, "notes_on_the_results": {"notes": ["The values with spin–orbit coupling rest on a further run, with no atom moved. All the others leave it out. The coupling's change in the states at the Fermi level is only rough, above all near a band's edge, since its tetrahedra aren't corrected for the bands' curvature.", "The relaxed crystal is itself among the listed phases, one from Alexandria.", "No moments survive from a start with parallel spins."]}, "run_times": {"relaxation_and_ground_state": ["The learned potential PET-MAD, first guess at the structure, which DFT may not use (12 atoms): 18 s on 4 vCPUs (AMD EPYC).", "r²SCAN single point (12 atoms, 63 k-points, spin-polarised): 11 s on 4 vCPUs (AMD EPYC).", "r²SCAN single point (12 atoms, 176 k-points, spin-polarised, light settings): 3 s on one H100 GPU.", "r²SCAN single point (12 atoms, 176 k-points, light settings): 7 s on 16 vCPUs (AMD EPYC).", "r²SCAN relaxation, 2 runs (12 atoms): 6 s (192 k-points, 6 steps) and 10 s (400 k-points, 5 steps) on 16 vCPUs (AMD EPYC).", "r²SCAN single point with band energies (12 atoms, 192 k-points, bands at 77 k-points): 32 s on 4 vCPUs (Intel Xeon 6975P-C).", "r²SCAN single point with density of states (12 atoms, 81 k-points, 648-point k-mesh for the density of states): 24 s on 4 vCPUs (Intel Xeon 6975P-C).", "r²SCAN+SOC single point with density of states (12 atoms, 81 k-points, 648-point k-mesh for the density of states): 33 s on 16 vCPUs (Intel Xeon).", "Together these used 21 vCPU-minutes and 3 s of an H100."]}}